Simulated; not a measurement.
{"formula": "ZrTi3", "space_group": "Cmcm", "property": "optical response and colour of a metal", "method": {"name": "r²SCAN", "program": "dft", "known_error": "In our tests on 21 metals, its reflectance near 633 nm missed the measured one by 4 percentage points in the median, but by 19 to 28 in copper, TiN and AuAl₂, and in an earlier test by 38 in VN."}, "notes": ["The spectrum is that of independent particles, without local fields or spin–orbit coupling. The free electrons' damping isn't calculated, but taken as 0.1 eV. The transitions between bands are smeared by 0.1 eV, and their lifetimes, which would smooth peaks and dips, are left out.", "A reflectance is a flat surface's at normal incidence, and the colour is that of its mirror reflection in daylight. They and ε are means over polarisations. The film is free-standing and has that mean ε, and the sunlight is AM1.5G. The sphere is far smaller than the wavelength, and a value for a range is a mean over photon energy.", "The lowest plasmon is taken as the first energy at which ε₁ rises through zero with an ε₂ under 2, or under 5 if that zero is sharp. The strongest peak of energy loss can lie far higher. Over 8 eV ε₁ often grazes zero, so the plasmon can be many eV wide, and another zero could have counted. Its energy hasn't been tested against measurement."], "caution": "The crystal's structure or ground state is in some doubt; see the notes after the results.", "values": {"unscreened_plasma_energy_of_free_electrons_eV": 3.54, "least_unscreened_plasma_energy_over_polarisations_eV": 3.45, "polarisation_of_plasmon_and_onset": "none, as they are those of the mean ε", "lowest_plasmon_eV": 9.39, "interband_onset_eV": null, "reflectance_percent": {"450 nm": 58, "550 nm": 62, "633 nm": 61, "650 nm": 61}, "permittivity_at_633_nm": {"ε1": 0.08, "ε2": 31}, "interband_ε2": {"0.5 eV": 46, "0.75 eV": 56, "1 eV": 47, "1.25 eV": 41, "1.5 eV": 33, "2 eV": 32, "3 eV": 16, "5 eV": 6.1}, "colour_CIELAB": {"L*": 83, "a*": 0, "b*": 3, "C*": 3}, "sunlight_absorbed_by_an_opaque_piece_percent": 38, "daylight_through_a_10_nm_film_percent": 16, "width_of_hyperbolic_range_eV": 0.0, "absorption_of_a_small_sphere_in_water_um2_per_um3": {"400 to 700 nm": 12, "700 to 1350 nm": 3.6}, "mean_interband_ε2_from_800_to_2500_nm": 45}, "structure": {"cell": {"a": 6.063, "b": 10.429, "c": 4.777}, "sites": [["Zr", "4c", 0, 0.0885, 0.25], ["Ti", "4c", 0, 0.5861, 0.25], ["Ti", "8g", 0.2444, 0.3324, 0.25]], "relaxed_in": "r²SCAN", "starting_structure": "a calculated one from the Open Quantum Materials Database"}, "ground_state": {"method": "r²SCAN", "program": "dft", "energy_above_hull_meV_per_atom": 71, "magnetic_order": "none"}, "notes_on_the_results": {"notes": ["The free electrons' plasma energy is 3.54 eV (3.5 along a, 3.5 along b and 3.6 along c). The mean ε₁ first rises through zero at 0.50 eV, but with an ε₂ of 55 that is too damped to count as a plasmon. The lowest zero that is sharp, or has little loss, is the plasmon at 9.39 eV.", "Up to 8 eV, the mean ε₂ of the transitions between bands has a local peak of 56 at 0.8 eV. It is already over 1 at 0.3 eV, the lowest energy that is looked at, so no onset is given. A clear window, in which it stays under 1 just above the plasmon, is looked for only where the plasmon lies under 5 eV.", "At 633 nm, by axis, ε is 4.8 + 34i along a, 4.4 + 32i along b and −9.0 + 28i along c. Depending on the polarisation, it reflects 60% along a, 59% along b and 65% along c, a contrast of 6 points.", "The absorption of a small sphere of it in water has no strong, clear peak between 0.5 and 5 eV, but rises to 78 μm² per μm³ by 5 eV. The sphere's plasmon needs ε₁ near −3.5 and a small ε₂.", "From 0.76 eV to 2.06 eV, ε₁ is negative for one polarisation and positive for another, and that is the widest of several such stretches. But to count as hyperbolic it has to be larger in size than ε₂ in both, and no such range is 0.05 eV wide. Within that stretch it comes nearest at 1.65 eV, where ε is 7.0 + 32i along a, 7.1 + 32i along b and −9.7 + 41i along c.", "The remaining notes are on the crystal's structure and ground state.", "Another structure of this formula, one from the Materials Project in space group P6_3/mmc, lies 27 meV per atom below the crystal."]}, "run_times": {"this_property": ["r²SCAN single point with independent-particle optics (8 atoms, 441 k-points, 135 bands, k·p interpolation between the k-points): 3.1 min on 4 vCPUs (Intel Xeon)."]}}